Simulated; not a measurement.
{"formula": "ThRh2B2C", "space_group": "I4/mmm", "property": "electron–phonon coupling and superconductivity", "method": {"name": "Harmonic phonons and their coupling to the electrons by linear response in r²SCAN, without spin–orbit coupling, and then the isotropic Eliashberg equations, with an assumed μ* of 0.13, the conventional value (arXiv:cond-mat/9604124), which we take at the phonons' root mean square energy", "program": "dft", "known_error": "In our tests on 39 superconductors it gave 0.3 to 5.5 times the measured transition temperature, and typically 1.3 times, on 20 its λ was typically 1.5 times the value inferred from experiment, and a few metals that hardly superconduct, or don't, got transitions of up to 12 K."}, "notes": ["The mesh of phonons stands for a supercell 12 Å wide. The electrons' smearing of 0.4 eV, with which the phonons were calculated, can hide a weak charge-density wave. For the sums over the Fermi surface, the phonons and their coupling were interpolated onto a much denser mesh.", "Spin–orbit coupling is left out, which may matter with Th.", "A transition temperature of zero means that none was found down to 0.1 K."], "caution": "Some of these results are doubtful; see the notes after them.", "values": {"electron_phonon_coupling_lambda": 0.26, "lambda_by_the_element_that_moves": {"Th": 0.08, "Rh": 0.08, "B": 0.05, "C": 0.05}, "three_lowest_branches_share_of_lambda_percent": 31, "most_strongly_coupled_share_of_the_zone_that_gives_half_of_lambda_percent": 33, "superconducting_temperature_K": 0.0, "superconducting_temperature_at_other_mu_star_K": {"0.10": 0, "0.16": 0}, "superconducting_temperature_anisotropic_K": 0.0, "sommerfeld_coefficient_with_phonon_enhancement_mJ_per_K2_per_mol_of_formula_units": 3.2, "states_of_both_spins_at_fermi_level_per_eV_per_atom": 0.18, "plasma_energy_eV": 4.4, "root_mean_square_fermi_speed_1e6_m_per_s": 0.73, "coupling_weighted_logarithmic_mean_phonon_energy_meV": 22, "coupling_weighted_root_mean_square_phonon_energy_meV": 40, "lambda_times_mean_square_phonon_energy_meV2": 420, "phonon_energy_below_which_half_of_lambda_lies_meV": 19, "highest_phonon_energy_meV": 150}, "structure": {"cell": {"a": 3.867, "c": 10.208}, "sites": [["Th", "2a", 0, 0, 0], ["Rh", "4d", 0, 0.5, 0.25], ["B", "4e", 0, 0, 0.3515], ["C", "2b", 0, 0, 0.5]], "relaxed_in": "r²SCAN", "starting_structure": "a calculated one from the Open Quantum Materials Database"}, "ground_state": {"method": "r²SCAN", "program": "dft", "energy_above_hull_meV_per_atom": 0, "magnetic_order": "none"}, "notes_on_the_results": {"notes": ["With an eighth of the points on the mesh for the Fermi surface, λ comes out within 1%. The full mesh's density of states is within 3% of the converged one. The phonons' own mesh wasn't refined. The phonons were calculated directly at none of the wavevectors that would double the primitive cell, so an instability there could be missed."]}, "run_times": {"this_property": ["r²SCAN single point, 2 runs (6 atoms): 6 s (147 k-points) and 9 s (1,125 k-points) on 4 vCPUs (Intel Xeon).", "r²SCAN relaxation (6 atoms, 512 k-points, 5 steps): 19 s on 4 vCPUs (Intel Xeon).", "r²SCAN DFPT electron–phonon coupling with its ground state, Boltzmann resistivity and Eliashberg equations (6 atoms, 9×9×9 k-mesh, 3×3×3 q-mesh, 22×22×22 fine k- and q-mesh): 18 min on 60 vCPUs (Intel Xeon).", "Together these used 18 vCPU-hours."]}}